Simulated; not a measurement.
{"formula": "C4H4Li2O6", "space_group": "C2", "property": "refractive index and optical absorption", "method": {"name": "r²SCAN+rVV10 by independent particles, moved to HSE06's gap, without excitons, local fields, phonons or spin–orbit coupling", "program": "dft", "known_error": "In our tests on 54 crystals with direct gaps over 1.2 eV, it missed the refractive index measured below the gap by 3% on average, while Abbe numbers were about a quarter too high, and absorption near the edge was often only half the measured."}, "notes": ["Local fields, which are strong in a molecule or a molecular ion, would lower the index most along its bonds, and can halve the birefringence, though they hardly changed a carbonate's.", "The onsets share the error of HSE06's gap. In our tests on 19 crystals other than halides to which it gave over 6 eV, HSE06 missed the measured gap, mostly an edge of absorption, by 0.65 eV on average, and was usually too narrow.", "Coordinates of k are in the reciprocal axes of the conventional cell.", "The remaining notes are on the crystal's structure and ground state.", "Another structure of this formula may hold other molecules, as an isomer does, and then isn't a form of the same compound.", "The gap in r²SCAN+rVV10 is typically 20 to 30% too narrow, by our tests."], "caution": "The crystal's structure or ground state is in some doubt; see the notes after the results.", "values": {"refractive_index_at_long_wavelengths": 1.58, "electronic_permittivity": 2.5, "refractive_index_at_589_nm": 1.59, "refractive_index_at_589_nm_by_polarisation": {"along a": 1.49, "perpendicular to the ab plane": 1.6, "along b": 1.69}, "birefringence_at_long_wavelengths": 0.188, "birefringence_at_589_nm": 0.198, "abbe_number": 60, "onset_of_direct_absorption_at_1_per_μm_eV": 6.5, "onset_above_band_gap_eV": 0.16, "onset_of_direct_absorption_at_10_per_μm_eV": 6.57, "direct_absorption_at_589_nm_per_μm": 0, "efficiency_of_an_ideal_solar_cell_0.5_μm_thick_by_direct_absorption_percent": 0.0}, "structure": {"cell": {"a": 14.955, "b": 4.965, "c": 10.371, "beta": 131.88}, "sites": [["Li", "4c", 0.1752, 0, 0.4213], ["Li", "4c", 0.1811, 0.1329, 0.947], ["H", "4c", 0.0091, 0.1126, 0.6198], ["H", "4c", 0.0858, 0.5562, 0.9906], ["H", "4c", 0.0901, 0.5823, 0.4973], ["H", "4c", 0.1076, 0.0209, 0.1117], ["C", "4c", 0.0163, 0.724, 0.442], ["C", "4c", 0.0689, 0.4095, 0.0508], ["C", "4c", 0.0906, 0.6198, 0.7386], ["C", "4c", 0.1364, 0.5105, 0.2337], ["O", "4c", 0.0568, 0.9796, 0.4427], ["O", "4c", 0.1052, 0.1563, 0.0398], ["O", "4c", 0.1066, 0.3689, 0.7535], ["O", "4c", 0.1344, 0.7611, 0.2483], ["O", "4c", 0.1583, 0.7827, 0.8615], ["O", "4c", 0.1861, 0.346, 0.3568]], "relaxed_in": "r²SCAN+rVV10", "starting_structure": "a measured one from the Crystallography Open Database"}, "ground_state": {"method": "r²SCAN+rVV10", "program": "dft", "energy_above_hull_meV_per_atom": 131, "magnetic_order": "none"}, "notes_on_the_results": {"notes": ["Every transition is moved up by 1.32 eV, which makes the least direct gap 6.50 eV, as in HSE06. The band gap in HSE06 is 6.33 eV, and without phonons nothing is absorbed between the two.", "The transition across r²SCAN+rVV10's least direct gap, at a point near k = (0.01, 0, −0.26), is weak: its Kane energy 2|p|²/m is 0.28 eV, as a mean over polarisations. The first transition at that point whose mean Kane energy is 1 eV or more lies 1.37 eV higher. But absorption is strong just above that gap, so the transition across the least direct gap doesn't describe the edge.", "Some polarisation reaches 1 per μm at 6.50 eV, and at 6.69 eV all of them do, a spread of 0.20 eV. The first polarisation lies nearly perpendicular to the ab plane and the last along b, 90° apart.", "Up to 13 eV, the mean ε₂, smoothed by 0.1 eV, has peaks of 1.1 at 6.7 eV, 2.5 at 7.9 eV, 2.9 at 8.5 eV and 2.1 at 11.1 eV.", "The remaining notes are on the crystal's structure and ground state.", "Another structure of this formula, a measured one (COD 4508049) in space group P2_1/c, lies 6 meV per atom below the crystal."]}, "run_times": {"this_property": ["HSE06 single point with band energies (32 atoms, 24 k-points, bands at 4 k-points): 29 s on 16 vCPUs (AMD EPYC).", "r²SCAN+rVV10 single point with independent-particle optics (32 atoms, 72 k-points, 36-point k-mesh for the optics, 136 bands, k·p interpolation between the k-points): 23 s on 16 vCPUs (AMD EPYC).", "r²SCAN+rVV10 single point with independent-particle optics (32 atoms, 72 k-points, 1 k-point for the optics, 51 empty bands): 26 s on 16 vCPUs (AMD EPYC).", "Together these used 21 vCPU-minutes."]}}